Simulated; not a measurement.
{"formula": "SnGeO4", "space_group": "I4_1md", "property": "Bader charges", "method": {"name": "r²SCAN, with Bader's analysis of the density", "program": "our DFT code", "known_error": "In our tests on over 100 crystals, our DFT code's and VASP's mean charges of an element differed by 0.01 e in the median, and by about 0.3 e at most, in perchlorates, where our DFT code's match a calculation with all the electrons."}, "notes": ["A Bader charge is not an oxidation state: in a salt it's usually smaller, and in an alloy it also counts how the atoms share the space.", "Our own script averages the atoms' charges, and gives any maximum of the density on a bond between two like atoms of a non-metal or metalloid to those atoms.", "The values leave out spin–orbit coupling.", "The remaining notes are on the crystal's structure and ground state.", "The gap of an oxide of Zn, Cd, In or tetravalent Sn in r²SCAN is often half the real one."], "values": {"mean_charges_e": {"Sn": 2.64, "Ge": 2.56, "O": -1.3}, "mean_basin_volumes_Å3": {"Sn": 9.6, "Ge": 6.3, "O": 12.1}}, "structure": {"cell": {"a": 6.506, "c": 6.074}, "sites": [["Sn", "4a", 0, 0, 0], ["Ge", "4a", 0, 0, 0.497], ["O", "8b", 0, 0.1902, 0.2671], ["O", "8b", 0, 0.1944, 0.7327]], "relaxed_in": "r²SCAN", "starting_structure": "a calculated one from the Alexandria database"}, "ground_state": {"method": "r²SCAN", "program": "our DFT code", "energy_above_hull_meV_per_atom": 50, "magnetic_order": "none"}, "run_times": {"this_property": ["Our DFT code, r²SCAN single point with Bader charges (12 atoms, 7×7×7 k-mesh): 17 s on 4 vCPUs (AMD EPYC)."]}}